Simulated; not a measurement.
{"material": "amorphous SiO₂/largely crystalline HfO₂ with an oxide layer of 75% Lu and 25% Ga", "family": "dipole layers between amorphous silica and largely crystalline hafnia", "design": {"dopant": "Ga", "codopant": "Lu", "share": 75}, "added_cations_1e14_per_cm2": {"Ga": 1.81, "Lu": 5.44}, "method": "Learned potentials made this structure. NEP89 quenched the two films, and PET-MAD relaxed them, and then, with every mass set to 25 u, melted the middle of the stack at 5000 K, held it at 3200 K for 4.5 ps, cooled it to 1400 K in 9 ps and then to 100 K, and relaxed it. r²SCAN at 500 eV (PAW, Γ point, dipole correction) then relaxed it for up to 12 steps, towards 0.12 eV/Å. Atoms tagged 0 stayed where the potentials put them, and those tagged 2 moved as one body. The undoped stacks' and crystalline oxides' values were calculated beforehand in the DFT code, with the same PAW files. A threshold shift is the vacuum step of a blank, which is the same stack with a layer of HfO₂, less this stack's.", "check_against_measurements": "This method missed its check: for six elements, differences between mean shifts were 0.32 V off, where 0.25 was allowed and predicting no change gives 0.44. That supports a large change's direction, and not its size. The other quantities are unchecked. No measured shift was compared for Ga. No measured shift was compared for Lu.", "limits": "There is no silicon channel, gate metal or fixed charge, and the layer was put at the interface by hand. The potentials have no explicit long-range electrostatics. PET-MAD's energies favour large dipoles more than r²SCAN's do, so it probably exaggerates differences between layers. The slab's free faces can set its gap. The melt's height is fixed by an assumed volume for each oxide, which the added thickness mostly repeats.", "note": "This is one small glass. Its step scatters from glass to glass by 0.6 to 1.2 V, depending on the layer, so only the mean of many is a prediction. A state's shares are as the DFT code divides it among the atoms, and another division would give other shares.", "zero_of_the_shifts": "The blank only adds HfO₂ to HfO₂, which should shift nothing, yet its vacuum step lies 0.26 ± 0.05 V from that of the stack with no layer, for an unknown cause. So the zero of these shifts is unsure by about that much, and those from the blank were mostly more negative than the measured ones. This layer's mean shift is negative from the blank and positive from the stack with no layer, so the calculation doesn't show which way it moves a threshold.", "threshold_shift_of_all_cells_V": {"mean": -0.138, "standard_error": 0.07, "cells": 128, "mean_from_the_stack_with_no_layer": 0.127}, "r2SCAN": {"vacuum_step_hafnia_less_silica_eV": -1.495, "slab_gap_eV": 4.386, "highest_filled_state_shares": {"Si": 0.01, "O": 0.92, "Hf": 0.02, "Lu": 0.06, "Ga": 0.0}, "lowest_empty_state_shares": {"Si": 0.0, "O": 0.45, "Hf": 0.5, "Lu": 0.02, "Ga": 0.04}, "threshold_shift_V": -0.526, "largest_force_left_eV_per_angstrom": 0.109, "dopants": {"Ga": {"effective_coordination_number": 3.94, "oxygen_bond_angstrom": 1.842, "share_of_its_oxygens_on_Si": 0.25, "share_of_its_oxygens_on_Hf": 0.75}, "Lu": {"effective_coordination_number": 5.25, "oxygen_bond_angstrom": 2.224, "share_of_its_oxygens_on_Si": 0.36, "share_of_its_oxygens_on_Hf": 0.64}}, "Si_O_Si_bridges": 42, "oxygens_on_one_Si": 12, "O_O_bonds": 0}, "structure_from_the_learned_potentials": {"cell_angstrom": [10.5, 10.5, 28.0], "elements": "Si O O Si O O Si O O O O O O O O O O O Si Si O Si O O O O Si Si O O Si O O Si Si O Si O Si Si O O O O Si Si O O O O O O O Si Si O O O Si Si Si O O Si O O O Si O O O Si O Hf Hf O Hf O O O Hf O O Hf O O O O O O Hf Hf Hf O O O O Hf O Hf Hf O O Hf Hf O O Hf O Hf Hf O Hf O Hf O Hf O O O O O Hf O O Hf O O O Hf O O O O O O O O O O O Hf O Hf O Lu Lu Lu O Lu O O O O O O Lu O Ga O Lu O O Ga", "tags": "11011001011100100110111101100100010001010000011110010010001101101000101011122212211221222112121122221112122112222112111122112212112121122122111211111111111111111111", "positions_angstrom": [[5.284, 9.802, 10.834], [3.63, 6.734, 9.818], [6.627, 9.704, 5.456], [9.726, 2.293, 11.91], [9.757, 5.714, 11.652], [6.718, 4.893, 7.65], [4.509, 2.993, 8.363], [5.869, 2.967, 9.262], [7.6, 8.615, 7.748], [0.263, 2.479, 13.092], [7.414, 5.62, 12.669], [10.13, 9.719, 10.432], [5.556, 5.339, 5.313], [1.045, 4.351, 5.974], [4.012, 9.677, 9.834], [8.348, 3.036, 8.313], [1.243, 9.675, 5.587], [7.627, 4.815, 10.124], [0.823, 6.0, 11.266], [0.204, 8.68, 6.363], [4.817, 5.95, 11.973], [9.487, 9.804, 11.924], [2.809, 0.715, 12.55], [0.789, 7.3, 10.236], [4.457, 6.346, 7.432], [4.933, 10.486, 14.687], [4.936, 7.002, 10.772], [7.862, 9.688, 6.533], [9.864, 2.401, 6.276], [1.327, 4.664, 10.465], [4.021, 10.445, 8.473], [7.293, 3.114, 5.865], [2.915, 6.08, 5.34], [1.285, 3.112, 9.936], [3.371, 5.82, 8.495], [4.822, 3.277, 6.784], [7.117, 3.914, 8.894], [5.321, 8.82, 16.751], [1.555, 5.878, 6.229], [8.358, 4.93, 11.566], [3.652, 4.265, 8.912], [3.831, 10.454, 5.352], [1.917, 5.953, 7.81], [3.85, 1.557, 8.562], [6.113, 4.17, 6.311], [3.653, 1.737, 11.668], [6.224, 7.152, 9.766], [8.525, 3.37, 11.984], [6.722, 9.628, 10.066], [1.891, 1.73, 6.205], [5.171, 9.845, 7.491], [2.557, 2.279, 10.536], [8.015, 0.734, 7.021], [0.844, 2.901, 6.71], [5.694, 9.126, 15.174], [9.223, 9.119, 5.855], [2.683, 10.059, 7.637], [0.941, 3.118, 8.323], [10.313, 8.393, 9.492], [7.32, 8.278, 9.307], [2.395, 0.167, 6.15], [1.576, 6.208, 12.704], [8.283, 8.866, 12.388], [8.362, 2.306, 6.842], [8.857, 0.877, 12.129], [4.749, 7.971, 5.433], [0.517, 7.113, 5.972], [4.431, 6.442, 5.818], [8.814, 7.727, 9.645], [0.293, 8.938, 7.97], [10.449, 2.361, 10.492], [5.069, 9.499, 5.892], [10.107, 0.338, 19.05], [5.985, 2.572, 18.135], [6.338, 9.055, 18.562], [3.619, 9.287, 20.868], [4.736, 7.538, 21.157], [6.101, 0.535, 22.629], [4.863, 7.605, 19.016], [3.617, 5.792, 20.868], [4.734, 0.537, 21.154], [9.662, 3.866, 15.264], [4.972, 4.033, 19.093], [7.4, 9.281, 22.257], [3.619, 2.289, 20.866], [10.184, 7.627, 19.004], [8.869, 5.784, 20.868], [6.145, 2.281, 20.67], [8.544, 0.531, 22.679], [1.902, 3.82, 15.229], [0.622, 9.326, 14.802], [2.151, 9.285, 22.261], [0.844, 5.778, 18.58], [3.295, 4.039, 22.68], [2.162, 7.419, 18.557], [4.332, 4.98, 14.514], [8.544, 4.03, 22.678], [4.733, 4.04, 21.154], [8.548, 7.533, 22.685], [7.396, 2.28, 22.255], [9.235, 0.655, 17.264], [9.874, 7.638, 14.795], [10.356, 5.976, 16.906], [2.148, 2.287, 22.256], [0.604, 2.328, 15.036], [0.852, 4.038, 22.63], [8.87, 9.281, 20.868], [1.126, 9.319, 18.603], [7.34, 4.283, 17.993], [9.988, 7.533, 21.16], [9.984, 4.032, 21.155], [0.899, 9.276, 20.677], [7.399, 5.782, 22.257], [3.371, 2.304, 17.381], [3.57, 7.535, 17.181], [3.3, 7.54, 22.687], [7.776, 4.03, 15.925], [7.366, 7.289, 18.416], [0.343, 2.033, 17.11], [5.23, 0.519, 18.669], [6.147, 9.279, 20.673], [6.107, 7.533, 22.631], [1.485, 2.598, 18.606], [10.473, 3.993, 19.096], [6.102, 4.036, 22.629], [2.148, 5.788, 22.26], [7.692, 1.922, 17.12], [0.895, 2.281, 20.672], [2.805, 9.457, 17.189], [6.096, 5.736, 18.576], [6.146, 5.783, 20.672], [4.743, 5.865, 17.105], [0.896, 5.781, 20.675], [7.084, 2.924, 14.333], [2.176, 0.616, 19.005], [3.294, 0.539, 22.679], [8.868, 2.28, 20.865], [5.503, 3.346, 16.4], [0.857, 7.532, 22.636], [0.853, 0.537, 22.63], [0.188, 9.747, 12.973], [3.638, 4.268, 16.298], [7.706, 5.999, 15.639], [9.984, 0.532, 21.155], [4.321, 2.998, 12.327], [7.666, 0.902, 14.08], [0.561, 5.622, 14.952], [7.747, 7.404, 13.869], [2.284, 4.468, 18.002], [3.541, 6.782, 13.652], [2.498, 8.714, 14.29], [4.96, 8.428, 11.669], [5.092, 0.796, 11.4], [7.273, 9.433, 14.962], [7.951, 9.647, 17.642], [5.431, 7.764, 14.358], [9.007, 7.608, 17.041], [2.528, 6.461, 15.781], [3.549, 0.528, 17.764], [9.487, 0.741, 15.158], [5.665, 4.234, 13.145], [1.757, 0.622, 15.115], [0.017, 9.358, 16.853], [3.181, 10.456, 14.108]]}, "structure_after_r2SCAN": {"cell_angstrom": [10.5, 10.5, 28.0], "elements": "Si O O Si O O Si O O O O O O O O O O O Si Si O Si O O O O Si Si O O Si O O Si Si O Si O Si Si O O O O Si Si O O O O O O O Si Si O O O Si Si Si O O Si O O O Si O O O Si O Hf Hf O Hf O O O Hf O O Hf O O O O O O Hf Hf Hf O O O O Hf O Hf Hf O O Hf Hf O O Hf O Hf Hf O Hf O Hf O Hf O O O O O Hf O O Hf O O O Hf O O O O O O O O O O O Hf O Hf O Lu Lu Lu O Lu O O O O O O Lu O Ga O Lu O O Ga", "tags": "11011001011100100110111101100100010001010000011110010010001101101000101011122212211221222112121122221112122112222112111122112212112121122122111211111111111111111111", "positions_angstrom": [[5.279, 9.811, 10.828], [3.627, 6.737, 9.817], [6.627, 9.704, 5.456], [9.716, 2.328, 11.914], [9.749, 5.691, 11.639], [6.718, 4.893, 7.65], [4.509, 2.993, 8.363], [5.867, 2.97, 9.262], [7.6, 8.615, 7.748], [0.237, 2.532, 13.106], [7.395, 5.656, 12.673], [10.112, 9.732, 10.423], [5.556, 5.339, 5.313], [1.045, 4.351, 5.974], [4.008, 9.672, 9.83], [8.348, 3.036, 8.313], [1.243, 9.675, 5.587], [7.617, 4.814, 10.13], [0.808, 6.016, 11.265], [0.204, 8.68, 6.363], [4.775, 5.974, 11.996], [9.467, 9.833, 11.915], [2.784, 0.648, 12.47], [0.776, 7.314, 10.239], [4.457, 6.346, 7.432], [4.858, 10.569, 14.674], [4.921, 7.016, 10.784], [7.862, 9.688, 6.533], [9.864, 2.401, 6.276], [1.348, 4.698, 10.458], [4.021, 10.445, 8.473], [7.293, 3.114, 5.865], [2.915, 6.08, 5.34], [1.297, 3.144, 9.938], [3.371, 5.82, 8.495], [4.822, 3.277, 6.784], [7.117, 3.914, 8.894], [5.271, 8.939, 16.75], [1.555, 5.878, 6.229], [8.334, 4.94, 11.578], [3.652, 4.265, 8.912], [3.831, 10.454, 5.352], [1.917, 5.953, 7.81], [3.85, 1.557, 8.562], [6.113, 4.17, 6.311], [3.646, 1.732, 11.679], [6.219, 7.152, 9.782], [8.487, 3.378, 12.015], [6.715, 9.633, 10.059], [1.891, 1.73, 6.205], [5.171, 9.845, 7.491], [2.583, 2.334, 10.547], [8.015, 0.734, 7.021], [0.844, 2.901, 6.71], [5.633, 9.227, 15.167], [9.223, 9.119, 5.855], [2.683, 10.059, 7.637], [0.941, 3.118, 8.323], [10.303, 8.403, 9.491], [7.313, 8.278, 9.309], [2.395, 0.167, 6.15], [1.543, 6.26, 12.705], [8.266, 8.882, 12.362], [8.362, 2.306, 6.842], [8.852, 0.907, 12.118], [4.749, 7.971, 5.433], [0.517, 7.113, 5.972], [4.431, 6.442, 5.818], [8.809, 7.729, 9.642], [0.293, 8.938, 7.97], [10.454, 2.413, 10.506], [5.069, 9.499, 5.892], [10.058, 0.501, 19.073], [6.088, 2.739, 18.295], [6.253, 9.211, 18.57], [3.561, 9.454, 20.9], [4.678, 7.706, 21.188], [6.043, 0.703, 22.661], [4.793, 7.763, 19.042], [3.559, 5.96, 20.9], [4.676, 0.705, 21.186], [9.62, 3.988, 15.271], [4.937, 4.181, 19.14], [7.342, 9.448, 22.289], [3.561, 2.457, 20.898], [10.126, 7.785, 19.039], [8.811, 5.952, 20.9], [6.087, 2.449, 20.702], [8.486, 0.699, 22.711], [1.84, 3.96, 15.244], [0.561, 9.429, 14.819], [2.093, 9.453, 22.293], [0.78, 5.922, 18.612], [3.237, 4.207, 22.712], [2.1, 7.563, 18.553], [4.302, 5.028, 14.577], [8.486, 4.197, 22.71], [4.675, 4.208, 21.186], [8.49, 7.701, 22.717], [7.338, 2.448, 22.287], [9.2, 0.777, 17.274], [9.795, 7.76, 14.827], [10.299, 6.117, 16.934], [2.09, 2.455, 22.288], [0.579, 2.452, 15.056], [0.794, 4.205, 22.662], [8.812, 9.448, 20.9], [1.094, 9.473, 18.637], [7.313, 4.49, 18.045], [9.93, 7.7, 21.192], [9.926, 4.2, 21.187], [0.841, 9.444, 20.709], [7.341, 5.95, 22.289], [3.091, 2.419, 17.283], [3.499, 7.67, 17.172], [3.242, 7.707, 22.719], [7.758, 4.135, 15.977], [7.286, 7.459, 18.424], [0.257, 2.169, 17.107], [5.17, 0.711, 18.686], [6.089, 9.447, 20.705], [6.049, 7.701, 22.662], [1.378, 2.733, 18.615], [10.386, 4.152, 19.127], [6.044, 4.204, 22.66], [2.09, 5.956, 22.292], [7.756, 2.146, 17.222], [0.837, 2.449, 20.704], [2.776, 9.616, 17.246], [6.016, 5.908, 18.603], [6.088, 5.95, 20.704], [4.658, 5.985, 17.144], [0.838, 5.949, 20.706], [7.03, 3.02, 14.421], [2.13, 0.776, 19.058], [3.236, 0.706, 22.711], [8.81, 2.448, 20.896], [5.414, 3.358, 16.577], [0.799, 7.7, 22.668], [0.795, 0.705, 22.662], [0.163, 9.779, 12.97], [3.579, 4.341, 16.369], [7.654, 6.096, 15.658], [9.926, 0.699, 21.187], [4.307, 2.937, 12.453], [7.631, 1.011, 14.056], [0.501, 5.742, 14.983], [7.697, 7.468, 13.888], [2.214, 4.61, 18.052], [3.49, 6.834, 13.696], [2.439, 8.781, 14.354], [4.958, 8.444, 11.674], [5.096, 0.813, 11.379], [7.209, 9.531, 14.926], [7.858, 9.826, 17.65], [5.366, 7.844, 14.381], [8.956, 7.756, 17.086], [2.468, 6.572, 15.791], [3.484, 0.722, 17.784], [9.425, 0.836, 15.164], [5.611, 4.285, 13.194], [1.695, 0.728, 15.076], [-0.021, 9.486, 16.884], [3.113, 10.517, 14.093]]}, "run_times": ["melt and quench of 2 cells with the learned potential PET-MAD, 64 runs (164 atoms): 2,304 to 6,166 s each on 4 vCPUs (AMD EPYC, Intel Xeon).", "r²SCAN relaxation, 128 runs (164 atoms): 111 to 1,505 s each on 16 vCPUs (AMD EPYC, Intel Xeon).", "HSE06 single point, 4 runs (164 atoms): 470 to 1,416 s each on 16 vCPUs (AMD EPYC, Intel Xeon)."]}